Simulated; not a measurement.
{"molecule": "CuBr", "what": "How copper monobromide ionises, takes up an electron and breaks into ions, in the gas", "formula": "BrCu", "about": "Each species is calculated as one molecule in vacuum, in its lowest form found. Molecules are chosen to fill series, and some have never been made.", "series": ["The ions of MBr, in the gas", "The ions of CuX, in the gas", "Ions by the loss of Br from MBr, in the gas", "Ions by the loss of X from CuX, in the gas"], "method": {"program": "PySCF 2.15.1, with density fitting. Our own code converges most of its orbitals, by direct minimisation, moves the atoms, and does some of its sums in a faster order.", "structures": "Relaxed in ωB97X-D3(BJ) and def2-TZVP (def2-SVP on C and H past 12 atoms), with core potentials beyond Kr, and with diffuse s and p functions for an anion. Differences of its forces gave the harmonic vibrations. Hirshfeld's charges and spins rest on spherical, spin-restricted Hartree–Fock atoms in their ground configurations, with fractional fillings.", "search": "A neutral's shapes, conformers and spins were searched with the learned potential OrbMol-v2, and then with DFT. Each ion was relaxed in its likely spins, first in def2-SVP, from the neutral's structure, from forms that the potential proposed and, with up to 8 atoms, from stretched and bent ones. It's the lowest form that any start reached, even if its bonds changed. Other isomers weren't searched for, and may lie lower.", "energies": "Differences of single points on those structures, with all electrons and scalar relativity (X2C), in x2c-TZVPPall with diffuse s, p and d functions (on H, x2c-TZVPall with a diffuse s). Each electronic state is the lowest found in ωB97X-D3(BJ), and the other methods start from it. Open shells are unrestricted, and so is a singlet where that was found to lower it. The main method is ωB97M-V, whose VV10 term is added after convergence, and B2GP-PLYP is a double hybrid. Each species has the spin that is lowest in ωB97M-V, unless all three other functionals put another lower. PBE0, and r²SCAN more so, tend to spread a hole or an extra electron too widely, which makes such ions too stable. An anion counts only if it holds its electron, in ωB97M-V and at its own structure, since the energy of one that doesn't depends on the basis.", "CCSD(T)": "On BHandHLYP's determinant of the same state, in x2c-QZVPPall with diffuse s to f functions (on H, x2c-TZVPPall with diffuse s and p). The empty orbitals are cut to the natural ones with fillings over about 10⁻⁴, and MP2 adds the rest. The valence is correlated, with the outer core of groups 1 to 12 and the filled d shell of groups 13 and 14. It isn't extrapolated to a complete basis.", "shared_terms": "Every method's value includes the same spin–orbit shift, from two-component X2C with Boettger's screening, in a split-valence basis, with 30% exact and 70% non-collinear Slater exchange, whose spin part is scaled where a transition metal's spin would otherwise change. In tests that scaling itself lowered a state by up to 0.14 eV (2% of an ionisation energy), and which states had it isn't recorded. The shift can also miss much of a degenerate level's lowering, which matters most in small radicals of heavy metals. Adiabatic values and thresholds are for 0 K, with the same unscaled zero-point energies. Vertical ones have none. An affinity is positive where the anion lies below the neutral.", "neutrals_whose_search_was_refined_in_PBE0-D3(BJ)_in_dft": ["CuBr"]}, "checks_against_measurements": ["On 24 measured vertical ionisation energies of transition metals' compounds (d⁰ and d¹⁰ halides and oxides, metallocenes and two carbonyls), ωB97M-V is off by a mean of 0.22 eV (2.3%), which passes the limit of 5% that was set beforehand, as do its trends. Its mean signed error is -0.7%, and its largest is 0.64 eV. Its differences between related molecules are 32% off, and 27 of the 30 that are clearly not zero have the right sign. The other methods' mean errors are PBE0-D3(BJ) 3.5% on 24, r²SCAN-D4 4.2% on 24, B2GP-PLYP-D3(BJ) 4.2% on 24, CCSD(T) 1.6% on 16.", "On 23 measured adiabatic ionisation energies of transition metals' compounds (small oxides, carbonyls, Cp compounds and three monofluorides), ωB97M-V is off by a mean of 0.22 eV (2.9%), which passes the limit of 5% that was set beforehand, as do its trends. It had no case like this one, so this counts as unchecked.", "On 36 measured adiabatic electron affinities of transition metals' compounds (mostly oxides and carbonyls, with only two halides), ωB97M-V is off by a mean of 0.20 eV (9.8%), which passes the limit of 12% that was set beforehand, as do its trends. Its mean signed error is -5.6%, and its largest is 0.82 eV. Its differences between related molecules are 32% off, and 71 of the 72 that are clearly not zero have the right sign. The other methods' mean errors are PBE0-D3(BJ) 9.5% on 36, r²SCAN-D4 10.7% on 36, B2GP-PLYP-D3(BJ) 18.5% on 36, CCSD(T) 4.9% on 30.", "On 14 measured vertical detachment energies (two thirds of them of metal halides' closed-shell anions), ωB97M-V is off by a mean of 0.13 eV (2.7%), but that is too few to judge. It gave no value for 1 more. Its mean signed error is -2.0%, and its largest is 0.22 eV. Its differences between related molecules are 17% off, and 5 of the 5 that are clearly not zero have the right sign. The other methods' mean errors are PBE0-D3(BJ) 11.1% on 14, r²SCAN-D4 15.0% on 14, B2GP-PLYP-D3(BJ) 5.4% on 14, CCSD(T) 1.2% on 14.", "On 16 measured thresholds of dissociative ionisation (of halomethanes, three hydrides and three carbonyls), ωB97M-V is off by a mean of 0.25 eV (2.1%), which passes the limit of 3% that was set beforehand, as do its trends. It had no case like this one, so this counts as unchecked.", "Vertical affinities and the other thresholds have no check of their own."], "check_of_the_search": "120 of these molecules, of up to 25 atoms, were drawn at random and calculated again from other starts, with twice the search. Of 63 main-group ones, 59 kept their ionisation energies and adiabatic affinity within 0.05 eV (about 0.5% of an ionisation energy), and in 1 a value changed by over 0.2 eV or only one search found the ion. Of 57 with a transition metal, 54 kept their ionisation energies and adiabatic affinity within 0.05 eV (about 0.5% of an ionisation energy), and in none a value changed by over 0.2 eV or only one search found the ion.", "check_in_a_second_code": "Psi4 1.11 repeated ωB97M-V's single points for 56 small molecules drawn at random, from its own first guess and with no search for the electronic state. Of 99 adiabatic ionisation energies and affinities, 88 agree within 0.02 eV (about 0.2% of an ionisation energy, or 1% of an affinity), and 9 differ by over 0.1 eV. In 8 of those Psi4's total energies are the higher, as they would be if it stopped in a higher state. The median difference is 0.3 meV. ", "doubts": ["Some of these results are doubtful; see the notes after them."], "ionisation": {"vertical_ionisation_energy": {"eV": {"ωB97M-V": 9.48, "PBE0-D3(BJ)": 9.46, "r²SCAN-D4": 9.36, "B2GP-PLYP-D3(BJ)": 9.55, "CCSD(T)": 9.56}, "agreement": "They agree on its sign, and span 0.20 eV (2% of ωB97M-V's).", "of_which_eV": {"spin–orbit": -0.15}}, "adiabatic_ionisation_energy": {"eV": {"ωB97M-V": 9.48, "PBE0-D3(BJ)": 9.47, "r²SCAN-D4": 9.39, "B2GP-PLYP-D3(BJ)": 9.55, "CCSD(T)": 9.56}, "agreement": "They agree on its sign, and span 0.17 eV (2% of ωB97M-V's).", "of_which_eV": {"zero-point": 0.0, "spin–orbit": -0.15}}, "the_ion's_relaxation_from_the_neutral's_structure_in_ωB97M-V_eV": 0.01, "the_orbital_that_is_emptied_in_ωB97M-V": {"percent_on": {"Br 4p": 85, "Cu 3d": 14}, "rms_radius_Å": 1.5, "without_that_electron_it_is_a": "doublet"}}, "attachment": {"vertical_electron_affinity": {"eV": {"ωB97M-V": 1.25, "PBE0-D3(BJ)": 1.37, "r²SCAN-D4": 1.56, "B2GP-PLYP-D3(BJ)": 1.31, "CCSD(T)": 1.34}, "agreement": "They agree on its sign, and span 0.31 eV (25% of ωB97M-V's).", "of_which_eV": {"spin–orbit": 0.0}}, "adiabatic_electron_affinity": {"eV": {"ωB97M-V": 1.31, "PBE0-D3(BJ)": 1.42, "r²SCAN-D4": 1.58, "B2GP-PLYP-D3(BJ)": 1.35, "CCSD(T)": 1.37}, "agreement": "They agree on its sign, and span 0.27 eV (21% of ωB97M-V's).", "of_which_eV": {"zero-point": 0.01, "spin–orbit": 0.0}}, "anion's_vertical_detachment_energy": {"eV": {"ωB97M-V": 1.44, "PBE0-D3(BJ)": 1.55, "r²SCAN-D4": 1.75, "B2GP-PLYP-D3(BJ)": 1.49, "CCSD(T)": 1.51}, "agreement": "They agree on its sign, and span 0.31 eV (22% of ωB97M-V's).", "of_which_eV": {"spin–orbit": 0.0}}, "the_ion's_relaxation_from_the_neutral's_structure_in_ωB97M-V_eV": -0.05, "the_extra_electron's_orbital_in_the_relaxed_anion_in_ωB97M-V": {"percent_on": {"Cu 4s": 72, "Br 4p": 12, "beyond the free atoms' filled and partly filled shells": 12}, "rms_radius_Å": 2.3, "without_that_electron_it_is_a": "singlet"}}, "breaking": {"a_threshold_is": "The least energy that an electron has to bring, for two parts at rest in their lowest forms. An ion can appear later than that, since no barrier or rate of breaking is calculated, and attachment happens only at the molecule's resonances, which aren't calculated either. A negative threshold means that the step gives out energy. To break a bond into neutrals or an ion pair, an electron usually has to excite the molecule first, which can take several eV more than the energy given. Only the breaks that are listed were calculated, and another, such as one within a ligand or the loss of H2 or HX, may need less.", "breaks": [{"parts": [{"species": "Cu", "name": "copper atom", "spins": {"Cu": "doublet", "Cu⁺": "singlet", "Cu⁻": "singlet"}, "in_ωB97M-V_eV": {"adiabatic ionisation energy": 7.7, "adiabatic electron affinity": 1.09}}, {"species": "Br", "name": "bromine atom", "spins": {"Br": "doublet", "Br⁺": "triplet", "Br⁻": "singlet"}, "in_ωB97M-V_eV": {"adiabatic ionisation energy": 11.71, "adiabatic electron affinity": 3.23}}], "thresholds": [{"bond dissociation energy at 0 K": "CuBr → Cu + Br", "eV": {"ωB97M-V": 3.26, "PBE0-D3(BJ)": 3.2, "r²SCAN-D4": 3.33, "B2GP-PLYP-D3(BJ)": 3.21, "CCSD(T)": 3.28}, "agreement": "They agree on its sign, and span 0.13 eV (4% of ωB97M-V's).", "of_which_eV": {"zero-point": -0.02, "spin–orbit": -0.15}}, {"dissociative ionisation": "e⁻ + CuBr → Cu⁺ + Br + 2 e⁻", "eV": {"ωB97M-V": 10.96, "PBE0-D3(BJ)": 11.19, "r²SCAN-D4": 11.61, "B2GP-PLYP-D3(BJ)": 11.04, "CCSD(T)": 11.02}, "agreement": "They agree on its sign, and span 0.65 eV (6% of ωB97M-V's).", "of_which_eV": {"zero-point": -0.02, "spin–orbit": -0.15}, "dissociation_energy_of_CuBr⁺_into_these_in_ωB97M-V_eV": 1.49}, {"dissociative ionisation": "e⁻ + CuBr → Cu + Br⁺ + 2 e⁻", "eV": {"ωB97M-V": 14.97, "PBE0-D3(BJ)": 14.95, "r²SCAN-D4": 15.15, "B2GP-PLYP-D3(BJ)": 14.88, "CCSD(T)": 14.95}, "agreement": "They agree on its sign, and span 0.27 eV (2% of ωB97M-V's).", "of_which_eV": {"zero-point": -0.02, "spin–orbit": -0.2}, "dissociation_energy_of_CuBr⁺_into_these_in_ωB97M-V_eV": 5.5}, {"dissociative attachment": "e⁻ + CuBr → Cu⁻ + Br", "eV": {"ωB97M-V": 2.17, "PBE0-D3(BJ)": 2.11, "r²SCAN-D4": 2.09, "B2GP-PLYP-D3(BJ)": 2.15, "CCSD(T)": 2.04}, "agreement": "They agree on its sign, and span 0.13 eV (6% of ωB97M-V's).", "of_which_eV": {"zero-point": -0.02, "spin–orbit": -0.15}, "dissociation_energy_of_CuBr⁻_into_these_in_ωB97M-V_eV": 3.48}, {"dissociative attachment": "e⁻ + CuBr → Cu + Br⁻", "eV": {"ωB97M-V": 0.03, "PBE0-D3(BJ)": -0.06, "r²SCAN-D4": 0.01, "B2GP-PLYP-D3(BJ)": -0.02, "CCSD(T)": 0.02}, "agreement": "They leave its sign open, as one is within 0.05 eV of zero, and span 0.09 eV.", "of_which_eV": {"zero-point": -0.02, "spin–orbit": 0.01}, "dissociation_energy_of_CuBr⁻_into_these_in_ωB97M-V_eV": 1.34}, {"ion pair": "e⁻ + CuBr → Cu⁺ + Br⁻ + e⁻", "eV": {"ωB97M-V": 7.73, "PBE0-D3(BJ)": 7.93, "r²SCAN-D4": 8.28, "B2GP-PLYP-D3(BJ)": 7.81, "CCSD(T)": 7.76}, "agreement": "They agree on its sign, and span 0.55 eV (7% of ωB97M-V's).", "of_which_eV": {"zero-point": -0.02, "spin–orbit": 0.01}}]}], "notes": ["In ωB97M-V the lowest dissociative ionisation here is e⁻ + CuBr → Cu⁺ + Br + 2 e⁻, at 10.96 eV. It's the lowest in the other methods too.", "In ωB97M-V the lowest dissociative attachment here is e⁻ + CuBr → Cu + Br⁻, at 0.03 eV. It's the lowest in the other methods too."]}, "structures": [{"species": "CuBr", "spin": "singlet", "in_ωB97X-D3(BJ)": {"parts": [{"part": "Cu", "count": 1, "Hirshfeld_charge_e": 0.4}, {"part": "Br", "count": 1, "distances_Å": {"Cu–Br": 2.21}, "Hirshfeld_charge_e": -0.4}], "zero_point_energy_eV": 0.019, "harmonic_wavenumbers_cm⁻¹": "305", "atoms_Å": "Cu 0.000 0.000 0.000; Br 0.046 0.802 2.059"}}, {"species": "CuBr⁺", "spin": "doublet", "⟨S²⟩_in_ωB97M-V": 0.75, "starts_relaxed": {"by DFT": 4}, "in_ωB97X-D3(BJ)": {"parts": [{"part": "Cu", "count": 1, "Hirshfeld_charge_e": 0.72, "Hirshfeld_spin": 0.14}, {"part": "Br", "count": 1, "distances_Å": {"Cu–Br": 2.266}, "Hirshfeld_charge_e": 0.28, "Hirshfeld_spin": 0.86}], "zero_point_energy_eV": 0.014, "harmonic_wavenumbers_cm⁻¹": "232", "atoms_Å": "Cu 0.000 0.000 0.000; Br 0.003 0.855 2.099"}}, {"species": "CuBr⁻", "spin": "doublet", "⟨S²⟩_in_ωB97M-V": 0.75, "starts_relaxed": {"by DFT": 4}, "in_ωB97X-D3(BJ)": {"parts": [{"part": "Cu", "count": 1, "Hirshfeld_charge_e": -0.4, "Hirshfeld_spin": 0.92}, {"part": "Br", "count": 1, "distances_Å": {"Cu–Br": 2.354}, "Hirshfeld_charge_e": -0.6, "Hirshfeld_spin": 0.08}], "zero_point_energy_eV": 0.013, "harmonic_wavenumbers_cm⁻¹": "213", "atoms_Å": "Cu 0.000 0.000 0.000; Br 0.003 0.888 2.180"}}], "notes_on_the_results": {"doubts": ["The spin–orbit shift, which is only rough for a transition metal's ions, is 0.20 eV for e⁻ + CuBr → Cu + Br⁺ + 2 e⁻ (and over 0.1 eV for the vertical ionisation energy, the adiabatic ionisation energy and 3 more thresholds)."]}, "run_times": ["ωB97X-D3(BJ) relaxations of a neutral species, with its vibrations, and its single points in four functionals and with spin–orbit coupling, and its ions at that structure, its Hartree–Fock orbitals and its dipole in small fields, in PySCF, 3 runs (1 to 2 atoms): 18 to 162 s each on 4 vCPUs (AMD EPYC).", "CCSD(T) in a quadruple-zeta basis, in PySCF, 3 runs (2 atoms): 117 to 195 s each on 8 vCPUs (AMD EPYC).", "ωB97X-D3(BJ) relaxations of a cation, with its vibrations, and its single points in four functionals and with spin–orbit coupling, in PySCF, 3 runs (1 to 2 atoms): 14 to 164 s each on 4 vCPUs (AMD EPYC, Intel Xeon).", "ωB97X-D3(BJ) relaxations of an anion, with its vibrations, and its single points in four functionals and with spin–orbit coupling, in PySCF, 3 runs (1 to 2 atoms): 22 to 145 s each on 4 vCPUs (AMD EPYC).", "CCSD(T) in a quadruple-zeta basis, in PySCF, 6 runs (1 atoms): 12 to 32 s each on 4 vCPUs (AMD EPYC)."]}